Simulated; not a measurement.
{"formula": "P2TeO6F2", "space_group": "P-3", "property": "Seebeck coefficient against doping and temperature", "of": {"carriers": "electrons"}, "method": {"name": "Boltzmann equation at a constant relaxation time, on HSE06's bands with spin–orbit coupling, as our own script fitted them to its levels and r²SCAN's", "program": "The DFT code and BoltzTraP2 26.3.1", "known_error": "In our only tests with gaps over 1 eV in r²SCAN, on three oxides and TiCoSb, whose gaps reach 2.2 eV, it fell short of all 14 measured coefficients, typically by a third."}, "notes": ["BoltzTraP2 interpolated the bands from 68 k-points that symmetry leaves distinct, and misses further points near the edges by about 1 meV.", "Each mass is that of one parabolic band with as many electrons and the same conductivity or Seebeck coefficient.", "The values without an axis are for grains of all orientations side by side.", "While one sign of carrier conducts, the coefficient depends on how the relaxation time changes with energy, and not on its length. The second set of values has scattering in proportion to the density of states, which in doped crystals missed measurements by more, nearly always falling short, and sometimes had the wrong sign.", "The highest power factor is sought among the dopings of 10¹⁷ to 10²¹ per cm³ that give the coefficient the carriers' own sign, and leave the Fermi level within 0.5 eV of the gap.", "Doping only moves the Fermi level in the static crystal's bands, which is crude at 10²¹ per cm³. Phonon drag and polarons are left out, and whether the crystal can be so doped or so heated isn't calculated.", "The remaining notes are on the crystal's structure and ground state.", "The gap in r²SCAN+rVV10 is typically 20 to 30% too narrow, by our tests.", "With spin–orbit coupling a gap in r²SCAN+rVV10 is usually too narrow, so it needn't be nearer the real one than the gap without."], "caution": "Some of these results are doubtful; see the notes after them.", "structure": {"cell": {"a": 5.115, "c": 6.821}, "sites": [["P", "2d", "1/3", "2/3", 0.2451], ["Te", "1a", 0, 0, 0], ["O", "6g", 0.0611, 0.3679, 0.1848], ["F", "2d", "1/3", "2/3", 0.4712]], "relaxed_in": "r²SCAN+rVV10", "starting_structure": "a calculated one from the Alexandria database"}, "values": {"net_doping_per_cm3": [1e+18, 1e+19, 1e+20, 1e+21], "seebeck_coefficient_microvolt_per_K": {"300 K": [-710, -512, -315, -129], "600 K": [-773, -575, -376, -177], "900 K": [-793, -594, -396, -194]}, "seebeck_coefficient_with_scattering_by_density_of_states_microvolt_per_K": {"300 K": [-649, -451, -256, -75], "600 K": [-733, -535, -336, -139], "900 K": [-766, -568, -369, -168]}, "seebeck_coefficient_by_axis_microvolt_per_K": {"a": {"300 K": [-704, -506, -309, -120], "600 K": [-765, -566, -368, -168], "900 K": [-786, -587, -388, -186]}, "c": {"300 K": [-847, -649, -456, -270], "600 K": [-855, -656, -457, -252], "900 K": [-843, -645, -446, -240]}}, "conductivity_over_relaxation_time_1e18_per_ohm_m_s": {"300 K": [0.0035, 0.035, 0.34, 2.7], "600 K": [0.0018, 0.018, 0.17, 1.5], "900 K": [0.0011, 0.011, 0.11, 0.99]}, "conductivity_over_relaxation_time_by_axis_1e18_per_ohm_m_s": {"a": {"300 K": [0.0051, 0.051, 0.5, 3.8], "600 K": [0.0024, 0.024, 0.23, 2.0], "900 K": [0.0015, 0.015, 0.14, 1.3]}, "c": {"300 K": [0.00039, 0.0039, 0.039, 0.48], "600 K": [0.00049, 0.0049, 0.049, 0.5], "900 K": [0.00042, 0.0042, 0.042, 0.41]}}, "fermi_level_above_the_conduction_band_bottom_eV": {"300 K": [-0.16, -0.1, -0.04, 0.03], "600 K": [-0.38, -0.27, -0.15, -0.02], "900 K": [-0.62, -0.44, -0.26, -0.08]}, "conductivity_mass_in_electron_masses": {"300 K": [8.0, 8.0, 8.2, 10], "600 K": [16, 16, 16, 19], "900 K": [25, 25, 26, 29]}, "seebeck_mass_in_electron_masses": {"300 K": [5.3, 5.3, 5.3, 4.9], "600 K": [4.4, 4.4, 4.3, 3.9], "900 K": [3.4, 3.4, 3.4, 3.0]}, "highest_power_factor_over_relaxation_time_1e10_W_per_m_K2_s": {"300 K": 5.1, "600 K": 4.8, "900 K": 3.7}, "doping_at_that_power_factor_per_cm3": {"300 K": 5e+20, "600 K": 8e+20, "900 K": 9e+20}, "seebeck_coefficient_at_that_power_factor_microvolt_per_K": {"300 K": -182, "600 K": -197, "900 K": -204}, "gap_of_these_bands_eV": 4.67}, "ground_state": {"method": "r²SCAN+rVV10", "program": "dft", "energy_above_hull_meV_per_atom": 24, "magnetic_order": "none"}, "notes_on_the_results": {"notes": ["The electrons are so heavy that they may hop rather than move in bands, which the calculation assumes.", "The bands are r²SCAN's, corrected by a fit to HSE06's own levels at 56 k-points. Near the edges the fit misses a point that is left out of it by about 1 meV, on average.", "The bands have a gap of 4.67 eV, against a gap of 3.89 eV in r²SCAN with spin–orbit coupling.", "Within 0.3 eV of their bottom, the conduction bands have minima at A (one valley). Valleys with a barrier of under 15 meV between them count as one."]}, "run_times": {"this_property": ["r²SCAN single point, 2 runs (11 atoms): 6 s (72 k-points) and 10 s (288 k-points) on 4 vCPUs (AMD EPYC).", "r²SCAN single point with band energies, 2 runs (11 atoms, 72 k-points): 6 s (bands at 4 k-points) and 8 s (bands at 68 k-points) on 4 vCPUs.", "r²SCAN+SOC single point with band energies, 3 runs (11 atoms, 72 k-points): from 6 s (bands at 8 k-points) to 12 s (bands at 52 k-points) on 16 vCPUs (AMD EPYC), summing to 29 s.", "Gaussian-process model of a hybrid's correction to the bands, 3 runs: 1 to 2 s each on 4 vCPUs (AMD EPYC), summing to 5 s.", "HSE06+SOC single point with band energies, 2 runs (11 atoms, 24 k-points, light settings): 59 s (bands at 20 k-points) and 97 s (bands at 28 k-points) on 16 vCPUs (AMD EPYC).", "BoltzTraP2, band interpolation and Boltzmann transport (11 atoms, 4 bands, 68 irreducible k-points): 5 s on 4 vCPUs (AMD EPYC).", "BoltzTraP2, band interpolation and search for valleys (11 atoms, 4 bands, 68 irreducible k-points): 2 s on 4 vCPUs (AMD EPYC).", "Together these used 52 vCPU-minutes."]}}